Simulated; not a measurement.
{"formula": "C13H16Cl3NO7", "space_group": "P-1", "property": "Bader charges", "method": {"name": "r²SCAN+rVV10, with Bader's analysis of the density", "program": "our DFT code", "known_error": "In our tests on over 100 crystals, our DFT code's and VASP's mean charges of an element differed by 0.01 e in the median, and by about 0.3 e at most, in perchlorates, where our DFT code's match a calculation with all the electrons."}, "notes": ["Sites are numbered by element in the order of the structure's list, and are given only where an element's atoms differ by 0.05 e or more.", "A Bader charge is not an oxidation state: in a salt it's usually smaller, and in an alloy it also counts how the atoms share the space.", "Our own script averages the atoms' charges, and gives any maximum of the density on a bond between two like atoms of a non-metal or metalloid to those atoms.", "The remaining notes are on the crystal's structure and ground state.", "In a crystal of molecules, the gap in r²SCAN+rVV10 was typically 35 to 45% narrower than by G₀W₀ in our tests."], "values": {"mean_charges_e": {"C": 0.66, "H": 0.1, "O": -1.2, "N": -1.3, "Cl": -0.16}, "charges_of_unlike_sites_e": {"C1": 1.62, "C2": -0.03, "C3": -0.03, "C4": 1.65, "C5": 0.4, "C6": 1.62, "C7": 0.46, "C8": 0.36, "C9": 0.46, "C10": -0.04, "C11": 0.0, "C12": 0.46, "C13": 1.61, "H1": 0.09, "H2": 0.06, "H3": 0.08, "H4": 0.06, "H5": 0.07, "H6": 0.05, "H7": 0.08, "H8": 0.09, "H9": 0.06, "H10": 0.08, "H11": 0.05, "H12": 0.09, "H13": 0.11, "H14": 0.5, "H15": 0.11, "H16": 0.06, "O1": -1.22, "O2": -1.14, "O3": -1.24, "O4": -1.15, "O5": -1.25, "O6": -1.24, "O7": -1.14}, "mean_basin_volumes_Å3": {"C": 7.0, "H": 6.0, "O": 16.0, "N": 12.8, "Cl": 28.2}}, "structure": {"cell": {"a": 9.448, "b": 9.929, "c": 10.587, "alpha": 71.07, "beta": 65.7, "gamma": 63.75}, "sites": [["C", "2i", 0.0171, 0.1728, 0.4862], ["C", "2i", 0.1389, 0.8868, 0.1184], ["C", "2i", 0.1661, 0.7509, 0.4527], ["C", "2i", 0.1711, 0.3147, 0.8604], ["C", "2i", 0.2232, 0.3272, 0.0616], ["C", "2i", 0.2526, 0.944, 0.132], ["C", "2i", 0.2524, 0.1958, 0.2876], ["C", "2i", 0.2532, 0.2822, 0.7063], ["C", "2i", 0.2745, 0.1666, 0.147], ["C", "2i", 0.2707, 0.7179, 0.7631], ["C", "2i", 0.3113, 0.4034, 0.0938], ["C", "2i", 0.3174, 0.3266, 0.2444], ["C", "2i", 0.4475, 0.6402, 0.7615], ["H", "2i", 0.0167, 0.9217, 0.1971], ["H", "2i", 0.1237, 0.9377, 0.0143], ["H", "2i", 0.0882, 0.382, 0.1006], ["H", "2i", 0.1927, 0.7634, 0.1273], ["H", "2i", 0.1922, 0.7012, 0.3638], ["H", "2i", 0.2189, 0.6602, 0.5293], ["H", "2i", 0.2241, 0.8361, 0.4142], ["H", "2i", 0.1916, 0.751, 0.8659], ["H", "2i", 0.2474, 0.5263, 0.0838], ["H", "2i", 0.2434, 0.4053, 0.3188], ["H", "2i", 0.2301, 0.6391, 0.7481], ["H", "2i", 0.254, 0.8209, 0.6834], ["H", "2i", 0.3141, 0.0968, 0.3542], ["H", "2i", 0.3894, 0.3164, 0.8544], ["H", "2i", 0.4054, 0.1026, 0.0983], ["H", "2i", 0.4382, 0.379, 0.0211], ["O", "2i", 0.0286, 0.3189, 0.9224], ["O", "2i", 0.0772, 0.2544, 0.3606], ["O", "2i", 0.103, 0.0557, 0.5408], ["O", "2i", 0.1741, 0.0885, 0.156], ["O", "2i", 0.3985, 0.8732, 0.1202], ["O", "2i", 0.4747, 0.4959, 0.2287], ["O", "2i", 0.4859, 0.2593, 0.2494], ["N", "2i", 0.2696, 0.3286, 0.9128], ["Cl", "2i", 0.0991, 0.3709, 0.6208], ["Cl", "2i", 0.328, 0.0803, 0.7213], ["Cl", "2i", 0.4221, 0.3469, 0.6043]], "relaxed_in": "r²SCAN+rVV10", "starting_structure": "a measured one from the Crystallography Open Database"}, "ground_state": {"method": "r²SCAN+rVV10", "program": "our DFT code", "energy_above_hull_meV_per_atom": 245, "magnetic_order": "none"}, "notes_on_the_results": {"notes": ["The remaining notes are on the crystal's structure and ground state.", "Its volume ends 10% smaller than in the measured structure from which it began. The calculation leaves out thermal and zero-point expansion."]}, "run_times": {"this_property": ["Our DFT code, r²SCAN+rVV10 single point with Bader charges (80 atoms, 60 k-points): 39 s on 16 vCPUs (AMD EPYC)."]}}